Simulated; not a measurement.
{"material": "amorphous SiO₂/largely crystalline HfO₂ with an oxide layer of 75% Li and 25% Th", "family": "dipole layers between amorphous silica and largely crystalline hafnia", "design": {"dopant": "Th", "codopant": "Li", "share": 75}, "added_cations_1e14_per_cm2": {"Li": 5.44, "Th": 1.81}, "method": "Learned potentials made this structure. NEP89 quenched the two films, and PET-MAD relaxed them, and then, with every mass set to 25 u, melted the middle of the stack at 5000 K, held it at 3200 K for 4.5 ps, cooled it to 1400 K in 9 ps and then to 100 K, and relaxed it. r²SCAN at 500 eV (PAW, Γ point, dipole correction) then relaxed it for up to 12 steps, towards 0.12 eV/Å. Atoms tagged 0 stayed where the potentials put them, and those tagged 2 moved as one body. The undoped stacks' and crystalline oxides' values were calculated beforehand in the DFT code, with the same PAW files. A threshold shift is the vacuum step of a blank, which is the same stack with a layer of HfO₂, less this stack's.", "check_against_measurements": "This method missed its check: for six elements, differences between mean shifts were 0.32 V off, where 0.25 was allowed and predicting no change gives 0.44. That supports a large change's direction, and not its size. The other quantities are unchecked. No measured shift was compared for Li. No measured shift was compared for Th.", "limits": "There is no silicon channel, gate metal or fixed charge, and the layer was put at the interface by hand. The potentials have no explicit long-range electrostatics. PET-MAD's energies favour large dipoles more than r²SCAN's do, so it probably exaggerates differences between layers. The slab's free faces can set its gap. The melt's height is fixed by an assumed volume for each oxide, which the added thickness mostly repeats.", "note": "This is one small glass. Its step scatters from glass to glass by 0.6 to 1.2 V, depending on the layer, so only the mean of many is a prediction. A state's shares are as the DFT code divides it among the atoms, and another division would give other shares.", "zero_of_the_shifts": "The blank only adds HfO₂ to HfO₂, which should shift nothing, yet its vacuum step lies 0.26 ± 0.05 V from that of the stack with no layer, for an unknown cause. So the zero of these shifts is unsure by about that much, and those from the blank were mostly more negative than the measured ones.", "threshold_shift_of_all_cells_V": {"mean": -0.895, "standard_error": 0.072, "cells": 128, "mean_from_the_stack_with_no_layer": -0.631}, "r2SCAN": {"vacuum_step_hafnia_less_silica_eV": -0.912, "slab_gap_eV": 4.171, "highest_filled_state_shares": {"O": 0.95, "Si": 0.04, "Hf": 0.0, "Li": 0.0, "Th": 0.0}, "lowest_empty_state_shares": {"O": 0.39, "Si": 0.0, "Hf": 0.61, "Li": 0.0, "Th": 0.0}, "threshold_shift_V": -0.943, "largest_force_left_eV_per_angstrom": 0.854, "dopants": {"Li": {"effective_coordination_number": 3.33, "oxygen_bond_angstrom": 2.037, "share_of_its_oxygens_on_Si": 0.77, "share_of_its_oxygens_on_Hf": 0.59}, "Th": {"effective_coordination_number": 6.13, "oxygen_bond_angstrom": 2.373, "share_of_its_oxygens_on_Si": 0.45, "share_of_its_oxygens_on_Hf": 0.64}}, "Si_O_Si_bridges": 40, "oxygens_on_one_Si": 17, "O_O_bonds": 0}, "structure_from_the_learned_potentials": {"cell_angstrom": [10.5, 10.5, 28.0], "elements": "O O O O O O O O O O Si O O Si O Si O Si Si Si O O Si O Si Si O O O O O O O O O Si Si Si Si O O O O Si Si Si Si O O O O O O Si O Si Si Si O Si Si O O O Si O O O O O O O Hf O O Hf O O O Hf Hf O Hf O Hf Hf Hf Hf O Hf O O Hf O O O Hf Hf Hf O O O O O O O O O O O O Hf Hf O Hf Hf O O O Hf O O Hf O O O O O Hf O O O O O O Hf O O Hf O O O O Hf Li O O O Li Li O O Th Li Li Th O Li O", "tags": "000000101001100110010111001110000001011111110011010100101011101010111111111211222211112211212122112222211112221211221211111121212122122122112222111111111111111", "positions_angstrom": [[5.554, 1.892, 6.224], [6.562, 4.452, 5.716], [10.26, 9.547, 7.661], [0.335, 1.472, 8.78], [4.855, 10.169, 7.588], [3.696, 0.195, 5.248], [9.733, 4.234, 12.5], [0.95, 10.071, 5.334], [3.552, 0.228, 14.457], [6.982, 8.707, 7.689], [5.445, 3.518, 6.518], [2.121, 8.366, 11.783], [4.314, 0.616, 11.451], [2.313, 3.588, 6.152], [0.058, 5.784, 7.927], [4.254, 6.455, 9.609], [10.099, 8.393, 12.344], [0.138, 5.9, 6.312], [1.889, 1.726, 8.384], [6.301, 5.875, 15.517], [4.656, 7.613, 8.493], [2.658, 5.882, 9.258], [0.682, 8.391, 11.11], [7.868, 3.092, 8.663], [2.177, 0.62, 5.708], [10.296, 10.442, 8.99], [8.07, 4.98, 10.257], [1.956, 2.171, 12.1], [9.106, 2.518, 10.781], [8.821, 9.131, 5.631], [3.919, 3.954, 6.06], [5.776, 3.847, 8.108], [0.394, 7.495, 5.962], [2.238, 0.575, 7.316], [6.264, 9.827, 5.448], [5.82, 0.232, 10.988], [7.304, 8.705, 6.076], [3.273, 1.908, 11.282], [0.964, 5.83, 9.313], [8.949, 1.843, 13.828], [8.716, 0.384, 9.319], [5.58, 5.494, 9.706], [0.466, 7.172, 10.089], [3.127, 7.22, 12.344], [7.601, 5.665, 6.158], [6.919, 4.729, 8.912], [8.088, 1.873, 9.667], [6.763, 10.316, 12.26], [7.612, 5.646, 7.78], [4.183, 7.033, 11.126], [9.173, 5.46, 5.711], [0.906, 10.24, 13.808], [2.057, 3.175, 7.699], [10.387, 9.056, 6.118], [0.498, 9.75, 10.248], [5.102, 0.3, 6.104], [10.32, 9.018, 13.917], [5.566, 8.991, 8.454], [8.705, 4.107, 15.022], [2.014, 0.369, 14.889], [8.686, 3.43, 13.527], [7.103, 7.134, 5.621], [5.947, 5.431, 13.986], [1.957, 2.213, 5.285], [9.338, 4.141, 10.85], [1.336, 4.87, 5.802], [5.819, 9.47, 9.975], [8.8, 9.576, 14.09], [4.362, 3.154, 11.521], [0.345, 4.596, 10.237], [2.959, 1.806, 9.631], [6.54, 1.517, 10.245], [4.802, 2.974, 16.352], [10.062, 6.87, 17.125], [8.311, 7.024, 19.034], [1.267, 7.22, 21.22], [1.207, 4.526, 18.368], [3.709, 7.716, 13.779], [8.266, 5.854, 22.696], [10.017, 4.555, 22.325], [4.769, 1.971, 21.223], [4.769, 5.852, 22.692], [10.087, 5.642, 18.703], [9.678, 9.542, 17.368], [10.131, 0.663, 18.578], [1.374, 3.066, 16.846], [6.515, 9.804, 22.322], [6.52, 4.558, 22.323], [7.588, 6.796, 15.87], [6.369, 0.572, 18.609], [6.515, 8.331, 20.93], [8.622, 4.402, 18.186], [1.266, 1.969, 21.224], [1.264, 7.078, 19.074], [1.266, 8.66, 22.745], [8.265, 0.602, 22.699], [7.308, 0.542, 14.046], [8.258, 8.047, 17.326], [10.015, 9.806, 22.323], [3.018, 3.081, 20.939], [10.017, 3.081, 20.937], [8.264, 8.661, 22.742], [4.77, 3.411, 22.749], [1.398, 1.831, 15.149], [1.354, 9.818, 18.687], [2.624, 7.198, 16.882], [5.018, 6.751, 15.976], [4.763, 0.602, 22.695], [10.017, 8.331, 20.933], [3.017, 8.332, 20.933], [1.274, 1.845, 18.981], [8.266, 7.219, 21.218], [3.018, 5.948, 18.544], [3.157, 1.964, 17.052], [4.766, 7.22, 21.218], [3.018, 4.555, 22.325], [8.265, 1.405, 19.043], [1.268, 5.85, 22.693], [0.333, 7.94, 14.993], [8.182, 3.202, 16.788], [6.546, 1.961, 17.076], [3.632, 4.521, 17.169], [0.994, 8.386, 17.248], [4.509, 10.047, 17.815], [8.268, 3.412, 22.749], [6.989, 9.308, 18.059], [10.014, 5.802, 20.737], [6.374, 9.881, 15.288], [8.267, 1.969, 21.225], [4.731, 1.714, 19.172], [1.266, 3.409, 22.752], [3.009, 0.553, 20.738], [7.326, 3.495, 12.656], [3.017, 5.804, 20.739], [10.012, 0.553, 20.74], [3.013, 0.602, 18.607], [4.766, 8.66, 22.746], [6.514, 0.554, 20.739], [5.458, 3.62, 13.194], [4.668, 6.813, 19.089], [1.264, 0.601, 22.697], [6.518, 5.803, 20.735], [6.52, 3.082, 20.936], [3.015, 9.807, 22.323], [8.151, 8.834, 12.346], [9.976, 2.167, 17.08], [2.417, 5.794, 12.72], [3.989, 3.688, 14.669], [5.021, 2.889, 9.612], [1.47, 4.144, 12.088], [1.132, 4.62, 15.622], [6.0, 2.134, 14.495], [2.968, 5.736, 15.031], [6.43, 6.04, 18.938], [0.499, 1.635, 13.254], [4.429, 9.048, 15.732], [6.35, 4.463, 16.424], [10.026, 5.99, 15.38], [2.028, 9.863, 16.21]]}, "structure_after_r2SCAN": {"cell_angstrom": [10.5, 10.5, 28.0], "elements": "O O O O O O O O O O Si O O Si O Si O Si Si Si O O Si O Si Si O O O O O O O O O Si Si Si Si O O O O Si Si Si Si O O O O O O Si O Si Si Si O Si Si O O O Si O O O O O O O Hf O O Hf O O O Hf Hf O Hf O Hf Hf Hf Hf O Hf O O Hf O O O Hf Hf Hf O O O O O O O O O O O O Hf Hf O Hf Hf O O O Hf O O Hf O O O O O Hf O O O O O O Hf O O Hf O O O O Hf Li O O O Li Li O O Th Li Li Th O Li O", "tags": "000000101001100110010111001110000001011111110011010100101011101010111111111211222211112211212122112222211112221211221211111121212122122122112222111111111111111", "positions_angstrom": [[5.554, 1.892, 6.224], [6.562, 4.452, 5.716], [10.26, 9.547, 7.661], [0.335, 1.472, 8.78], [4.855, 10.169, 7.588], [3.696, 0.195, 5.248], [9.546, 4.259, 12.516], [0.95, 10.071, 5.334], [3.248, 0.383, 14.458], [6.982, 8.707, 7.689], [5.445, 3.518, 6.518], [2.112, 8.424, 11.677], [4.267, 0.595, 11.434], [2.313, 3.588, 6.152], [0.058, 5.784, 7.927], [4.251, 6.455, 9.602], [10.033, 8.342, 12.188], [0.138, 5.9, 6.312], [1.889, 1.726, 8.384], [5.896, 5.94, 15.383], [4.656, 7.613, 8.493], [2.651, 5.865, 9.265], [0.671, 8.389, 11.019], [7.857, 3.074, 8.667], [2.177, 0.62, 5.708], [10.296, 10.442, 8.99], [8.037, 4.986, 10.233], [1.842, 2.113, 12.005], [9.073, 2.534, 10.798], [8.821, 9.131, 5.631], [3.919, 3.954, 6.06], [5.776, 3.847, 8.108], [0.394, 7.495, 5.962], [2.238, 0.575, 7.316], [6.264, 9.827, 5.448], [5.78, 0.221, 10.988], [7.304, 8.705, 6.076], [3.195, 1.853, 11.249], [0.958, 5.812, 9.308], [8.635, 1.858, 13.625], [8.719, 0.384, 9.337], [5.555, 5.474, 9.704], [0.458, 7.184, 10.0], [3.081, 7.27, 12.268], [7.601, 5.665, 6.158], [6.919, 4.729, 8.912], [8.066, 1.864, 9.684], [6.674, 10.191, 12.236], [7.612, 5.646, 7.78], [4.186, 7.058, 11.109], [9.173, 5.46, 5.711], [0.733, 10.321, 13.571], [2.057, 3.175, 7.699], [10.387, 9.056, 6.118], [0.526, 9.778, 10.224], [5.102, 0.3, 6.104], [10.242, 9.036, 13.705], [5.566, 8.991, 8.454], [8.447, 4.065, 15.018], [1.67, 0.575, 14.733], [8.418, 3.473, 13.488], [7.103, 7.134, 5.621], [5.321, 5.486, 13.947], [1.957, 2.213, 5.285], [9.286, 4.162, 10.863], [1.336, 4.87, 5.802], [5.797, 9.476, 9.959], [8.719, 9.487, 13.944], [4.214, 3.144, 11.516], [0.31, 4.615, 10.272], [2.969, 1.783, 9.597], [6.534, 1.511, 10.296], [4.174, 3.163, 16.629], [9.467, 7.12, 16.754], [7.672, 7.268, 18.61], [0.582, 7.481, 20.914], [0.55, 4.785, 17.956], [3.55, 7.802, 13.727], [7.581, 6.116, 22.389], [9.332, 4.816, 22.018], [4.084, 2.232, 20.917], [4.084, 6.113, 22.386], [9.412, 5.926, 18.37], [9.11, 9.706, 16.989], [9.48, 0.776, 18.307], [0.625, 3.223, 16.508], [5.83, 10.065, 22.016], [5.834, 4.82, 22.016], [7.264, 6.774, 15.459], [5.72, 0.709, 18.369], [5.83, 8.593, 20.624], [8.12, 4.484, 18.029], [0.581, 2.231, 20.918], [0.599, 7.321, 18.773], [0.58, 8.921, 22.439], [7.579, 0.863, 22.393], [7.172, 0.406, 14.017], [7.627, 8.324, 16.807], [9.329, 10.067, 22.017], [2.332, 3.342, 20.632], [9.332, 3.343, 20.63], [7.578, 8.922, 22.436], [4.085, 3.673, 22.443], [0.939, 1.999, 14.834], [0.68, 9.986, 18.486], [2.185, 7.43, 16.648], [4.77, 6.928, 16.011], [4.078, 0.863, 22.388], [9.332, 8.592, 20.626], [2.331, 8.594, 20.626], [0.554, 2.026, 18.723], [7.581, 7.481, 20.911], [2.383, 6.225, 18.328], [2.392, 2.271, 16.906], [4.08, 7.481, 20.912], [2.333, 4.816, 22.019], [7.612, 1.685, 18.704], [0.582, 6.112, 22.387], [0.321, 8.013, 14.779], [7.589, 3.233, 16.718], [5.9, 1.994, 16.785], [3.248, 4.844, 17.164], [0.462, 8.552, 16.956], [3.92, 10.288, 17.643], [7.582, 3.674, 22.443], [6.431, 9.48, 17.893], [9.329, 6.064, 20.431], [6.385, 9.476, 15.266], [7.582, 2.23, 20.918], [4.085, 2.055, 18.801], [0.581, 3.67, 22.446], [2.324, 0.815, 20.432], [7.045, 3.806, 12.735], [2.332, 6.066, 20.432], [9.327, 0.814, 20.433], [2.279, 0.77, 18.29], [4.081, 8.921, 22.44], [5.829, 0.815, 20.432], [5.177, 3.533, 13.259], [3.984, 7.197, 18.847], [0.578, 0.862, 22.391], [5.833, 6.065, 20.429], [5.834, 3.343, 20.629], [2.33, 10.068, 22.017], [8.013, 8.739, 12.241], [9.36, 2.145, 16.753], [2.297, 5.871, 12.602], [3.698, 3.638, 14.768], [4.927, 3.075, 9.685], [1.479, 4.108, 12.003], [0.774, 4.781, 15.282], [5.816, 1.863, 14.081], [2.674, 5.8, 14.897], [5.752, 6.565, 18.626], [0.177, 1.69, 12.937], [4.111, 9.17, 15.633], [5.92, 4.521, 16.273], [9.522, 5.937, 15.138], [1.529, 10.203, 16.148]]}, "run_times": ["melt and quench of 2 cells with the learned potential PET-MAD, 64 runs (159 atoms): 2,558 to 6,768 s each on 4 vCPUs (AMD EPYC, Intel Xeon).", "r²SCAN relaxation, 128 runs (159 atoms): 116 to 1,027 s each on 16 vCPUs (AMD EPYC, Intel Xeon).", "HSE06 single point, 4 runs (159 atoms): 545 to 753 s each on 16 vCPUs (Intel Xeon)."]}